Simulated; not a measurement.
{"formula": "SbPS4", "space_group": "P-1", "property": "point defect", "of": {"defect": "Mg on Sb's site", "site": ["Sb", "2i", 0.1436, 0.9837, 0.342]}, "method": {"name": "DD-RSH-CAM supercell at one k-point, with the atoms held where r²SCAN+rVV10 left them after a search in PBEsol, and corrected for its size", "program": "VASP 6.6.1, with our DFT code for the band gap and the permittivities, and pydefect 0.10.1 for the correction", "known_error": "Four deep acceptors' levels were 0.4 to 1.2 eV deeper than measured."}, "notes": ["Charges from +1 to −1 were calculated, in a supercell of 144 atoms whose images lie 12.6 Å apart. There, at one mean-value k-point, away from Γ, VASP relaxed twelve defect structures with PBEsol, and then, with r²SCAN+rVV10, the best at each charge that the defect held. A relaxation stops, often at its first step in the second functional, once it is predicted to gain under 4 meV more in the first or 8 meV in the second, and that gain is counted. One that runs out of steps may have up to 50 meV left. The size correction (after Kumagai and Oba) uses a static permittivity of 7 to 22 by axis. Of three sites it is on the one that is lowest at a charge of −1, by 0.01 and 0.02 eV in PBEsol. Its other charges were started only there, and on another site its levels may differ. Of the six sites that Sb has, only three were calculated.", "This Mg has no valence electron left to give once the defect's charge is −1, so at +1 the further holes are on the host's atoms. Only the nearest neighbours are listed, so longer bonds may be left out.", "The remaining notes are on the crystal's structure and ground state.", "The gap in r²SCAN+rVV10 is typically 20 to 30% too narrow, by our tests."], "caution": "Some of these results are doubtful; see the notes after them.", "values": {"host_band_gap_eV": 3.21, "stable_charges": null, "transition_levels": [{"charges": "+1/-1", "above_valence_band_eV": null, "below_conduction_band_eV": null}]}, "structure": {"cell": {"a": 6.322, "b": 13.014, "c": 22.477, "alpha": 89.91, "beta": 90.07, "gamma": 93.39}, "sites": [["Sb", "2i", 0.085, 0.4965, 0.3203], ["Sb", "2i", 0.1194, 0.773, 0.0878], ["Sb", "2i", 0.1436, 0.9837, 0.342], ["Sb", "2i", 0.3522, 0.9945, 0.8212], ["Sb", "2i", 0.385, 0.2706, 0.5869], ["Sb", "2i", 0.4142, 0.4834, 0.8418], ["P", "2i", 0.066, 0.4323, 0.1751], ["P", "2i", 0.114, 0.7965, 0.4467], ["P", "2i", 0.1411, 0.023, 0.1287], ["P", "2i", 0.3572, 0.9337, 0.6752], ["P", "2i", 0.3999, 0.2946, 0.9451], ["P", "2i", 0.4267, 0.5197, 0.6295], ["S", "2i", 0.0066, 0.5787, 0.1997], ["S", "2i", 0.0317, 0.76, 0.3612], ["S", "2i", 0.0502, 0.9126, 0.1895], ["S", "2i", 0.1194, 0.9032, 0.8997], ["S", "2i", 0.1548, 0.1983, 0.5022], ["S", "2i", 0.1578, 0.9253, 0.6037], ["S", "2i", 0.189, 0.1911, 0.9845], ["S", "2i", 0.2133, 0.6468, 0.8476], ["S", "2i", 0.2424, 0.6308, 0.6615], ["S", "2i", 0.1953, 0.8671, 0.7469], ["S", "2i", 0.2645, 0.4458, 0.5601], ["S", "2i", 0.2671, 0.4364, 0.943], ["S", "2i", 0.211, 0.3665, 0.2474], ["S", "2i", 0.282, 0.938, 0.4431], ["S", "2i", 0.2838, 0.9471, 0.0599], ["S", "2i", 0.2626, 0.424, 0.1036], ["S", "2i", 0.301, 0.6949, 0.4873], ["S", "2i", 0.2962, 0.4068, 0.3998], ["S", "2i", 0.3539, 0.1345, 0.1595], ["S", "2i", 0.3331, 0.7017, 0.0025], ["S", "2i", 0.3852, 0.1469, 0.348], ["S", "2i", 0.4526, 0.0795, 0.7004], ["S", "2i", 0.4726, 0.2599, 0.8594], ["S", "2i", 0.4906, 0.409, 0.6901]], "relaxed_in": "r²SCAN+rVV10", "starting_structure": "a measured one from the Crystallography Open Database"}, "ground_state": {"method": "r²SCAN+rVV10", "program": "our DFT code", "energy_above_hull_meV_per_atom": 0, "magnetic_order": "none"}, "notes_on_the_results": {"notes": ["VASP then ran DD-RSH-CAM on two of the defect's structures and on the perfect cell, with the atoms held. Those are the states that were stable in r²SCAN or might become so, and the hybrid hasn't tested any other charge. The valence-band top is the perfect cell's highest level, moved by r²SCAN's step from its k-point to the true top, and the gap of 3.2 eV is DD-RSH-CAM's by our DFT code. These values leave out spin–orbit coupling, which narrows the ground state's gap by 0.04 eV. DD-RSH-CAM's share of exact exchange falls from 100% at short range to 18% at long range, which is the inverse of the crystal's electronic permittivity, and is half way between at 0.4 Å.", "As the Fermi level rises through the gap, the defect's charge seems to go from +1 to −1. (+1/−1) isn't settled: at a charge of 0, the search for a trapped hole found only one that has at most a quarter of its orbital on any one atom, and whose depth this method can't give. Such a carrier can still be a small polaron that one atom shares with its neighbours. By r²SCAN or r²SCAN+rVV10, with the self-interaction taken out, most that we examined had over two thirds of their orbital on seven atoms. Whatever that state's energy, the charges +1 and −1 cross 0.94 eV above the valence-band top and 2.27 eV below the conduction-band bottom, so the acceptor level is at least that deep. The charge of +1 may not be stable at all, since the state at a charge of 0 may lie lower.", "Counting from the valence-band top, the study from r²SCAN+rVV10's energies, in HSE06's gap of 2.7 eV, has (+1/−1) unsettled at 0.55 eV.", "At a charge of −1, it has 5 S at 2.48 to 2.65 Å, where Sb had 5 S at 2.52 to 2.99 Å, and lies 0.5 Å off the site. At a charge of +1, it has 6 S at 2.52 to 2.83 Å and 1 P at 2.78 Å, where Sb had 5 S at 2.52 to 2.99 Å (of which 2 S are now 3.67 to 4.25 Å away), and lies 1.3 Å off the site, and one S atom has moved 1.4 Å towards the defect's site, and two S have formed a bond of 2.04 Å."]}, "run_times": {"this_property": ["Our DFT code, r²SCAN DFPT permittivity and Born charges with their ground state (72 atoms, 8 k-points, further k-points of its own for the field's response): 4.4 min on 16 vCPUs (AMD EPYC).", "Our DFT code, RPA@r²SCAN dielectric matrix at one q-point with its ground state (72 atoms, 2 k-points, 7,702 empty bands, 100 eV screening cutoff): 83 min on 32 vCPUs (Intel Xeon).", "Our DFT code, DD-RSH-CAM single point (72 atoms, 4 k-points): 11 min on 32 vCPUs (AMD EPYC).", "Our DFT code, r²SCAN single point, 2 runs (72 atoms): 3 s (6 k-points) and 3 s (24 k-points) on one H100 GPU.", "Our DFT code, r²SCAN single point with band energies, 3 runs (72 atoms, 6 k-points): from 24 s (bands at 14 k-points) to 55 s (bands at 32 k-points) on 16 vCPUs (AMD EPYC), summing to 2.2 min.", "Our DFT code, r²SCAN single point with band energies (72 atoms, 12 k-points, bands at 4 k-points): 4 s on one H100 GPU.", "Our DFT code, HSE06 single point (72 atoms, 4 k-points): 5.5 min on 32 vCPUs (AMD EPYC).", "Our DFT code, r²SCAN DFPT Γ-point phonons, permittivity and Born charges with their ground state (72 atoms, 8 k-points, further k-points of its own for the field's response): 53 min on 16 vCPUs (Intel Xeon).", "pydefect, finite-size charge corrections, 24 runs: 3 to 12 s each on 4 vCPUs, summing to 1.7 min.", "Its runs, timed or not, include those on the perfect crystal, and the semilocal search for the defect's structures."]}}